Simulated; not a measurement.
{"formula": "Mn4CrF10", "space_group": "R-3m", "property": "orbital make-up of the electronic states", "method": {"name": "r²SCAN+U (U = 1.7 eV on Mn and 1 eV on Cr), with Löwdin's projections of the states", "program": "our DFT code", "known_error": "In our tests on eleven compounds of Cr to Ni, VASP's U, which acts on other orbitals than our DFT code's, gave the d states 1 to 9 points more of the valence edge, in one made the lowest empty state another band's, and moved the d states' centre up by up to 0.4 eV and the anion's p down by up to 0.6 in the five where those were compared, while another choice of orbitals often changes a share by 10 to 60% of itself."}, "notes": ["Our DFT code projects the states on free atoms' orbitals, made orthogonal by Löwdin's method, and our own script averages over energy, so counts and shares are approximate.", "A shell's centre is the mean energy of the middle 80% of its filled states, over all its element's atoms, and its marks are the means around their 10% and 90% points. Its count includes its share of the bonds, so a formally empty shell has one too.", "What a shell has below the lowest energy that is counted, as in the 2s bands of N, O and F, is left out, so its count can be short.", "Energies are from the valence-band top, and states are counted down to −12 eV. A shell may have gaps between its marks, so its centre is a mean and needn't be a level. Weight in a distant band can pull a mark far out, and the centre too.", "The U lowers the filled states of the shell that it acts on and raises the empty ones, so these figures depend on its size.", "The shares of the highest filled and the lowest empty state are means over any states that are degenerate with them. Those within 0.3 eV can differ, since a flatter band nearby can outweigh that state.", "The rest of the states lies in shells that aren't named, such as most elements' outer s, or in no orbital, as between the atoms. At the lowest empty state it is so large that the named shells are a poor description. Most metals' empty p shells aren't projected on, so their neighbours' counts and shares take in part of that weight.", "The remaining notes are on the crystal's structure and ground state.", "In our tests on five chlorides and bromides, the gap in r²SCAN with a U was up to 1.5 eV too narrow. We have tested no fluoride, whose gap may be several eV too narrow.", "r²SCAN+U can choose the wrong magnetic order, or give one to a crystal that really has none."], "caution": "The crystal's structure or ground state is in some doubt; see the notes after the results.", "structure": {"cell": {"a": 3.746, "c": 42.846}, "sites": [["Mn", "6c", 0, 0, 0.2004], ["Mn", "6c", 0, 0, 0.3987], ["Cr", "3a", 0, 0, 0], ["F", "6c", 0, 0, 0.0479], ["F", "6c", 0, 0, 0.1495], ["F", "6c", 0, 0, 0.2514], ["F", "6c", 0, 0, 0.3496], ["F", "6c", 0, 0, 0.4496]], "relaxed_in": "r²SCAN+U (U = 1.7 eV on Mn and 1 eV on Cr)", "starting_structure": "a calculated one from the Alexandria database"}, "values": {"filled_shells": {"Mn 3d": {"electrons_per_atom": 5.1, "centre_eV": -4.18, "lower_mark_eV": -7.2, "upper_mark_eV": -2.9}, "Cr 3d": {"electrons_per_atom": 4.3, "centre_eV": -1.58, "lower_mark_eV": -6.4, "upper_mark_eV": -0.2}, "F 2p": {"electrons_per_atom": 5.7, "centre_eV": -6.59, "lower_mark_eV": -8.0, "upper_mark_eV": -4.6}}, "shares_within_0.3_eV_of_the_valence_band_top_percent": {"Cr 3d": 83, "F 2p": 15, "the rest": 2}, "shares_within_0.3_eV_of_the_conduction_band_bottom_percent": {"Cr 3d": 71, "F 2p": 9, "Mn 3d": 1, "the rest": 20}, "shares_of_the_highest_filled_state_percent": {"Cr 3d": 81, "F 2p": 17, "the rest": 1}, "shares_of_the_lowest_empty_state_percent": {"F 2p": 1, "the rest": 98}}, "ground_state": {"method": "r²SCAN+U", "program": "our DFT code", "energy_above_hull_meV_per_atom": 62, "magnetic_order": "antiferromagnetic"}, "notes_on_the_results": {"notes": ["The remaining notes are on the crystal's structure and ground state.", "The lowest calculated mixture of competing phases rests on the fitted energy of Cr, with which that metal's compounds are usually off by 0.1 eV for each of its atoms, and seldom by over 0.3. Alloys and other metal-rich compounds of Cr are left out in r²SCAN+U, and one of them might lower the mixture.", "In its magnetic order, a distortion strains the crystal by up to 0.5% and shifts atoms by up to 0.01 Å, which is averaged out in the structure that is given.", "The electrons with a U may settle in several states, and this is the lowest that a search found in this cell."]}, "run_times": {"this_property": ["Our DFT code, r²SCAN+U single point with density of states (30 atoms, 196 k-points, 2,025-point k-mesh for the density of states, spin-polarised): 4.2 min on 16 vCPUs (AMD EPYC)."]}}